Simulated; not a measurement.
{"formula": "Er2SiO5", "space_group": "P2_1/c", "property": "orbital make-up of the electronic states", "method": {"name": "r²SCAN, with Löwdin's projections of the states", "program": "our DFT code", "known_error": "In our tests on 61 crystals, our DFT code and VASP agreed within 0.05 eV on a centre and 1 point on a share nine times in ten, but another choice of orbitals often changes a share by 10 to 60% of itself, and typically moves a centre by 0.1 eV, or by 0.3 for an early metal's d and 0.7 for a metal's p."}, "notes": ["Our DFT code projects the states on free atoms' orbitals, made orthogonal by Löwdin's method, and our own script averages over energy, so counts and shares are approximate.", "A shell's centre is the mean energy of the middle 80% of its filled states, over all its element's atoms, and its marks are the means around their 10% and 90% points. Its count includes its share of the bonds, so a formally empty shell has one too.", "What a shell has below the lowest energy that is counted, as in the 2s bands of N, O and F, is left out, so its count can be short.", "Energies are from the valence-band top, and states are counted down to −12 eV. A shell may have gaps between its marks, so its centre is a mean and needn't be a level. Weight in a distant band can pull a mark far out, and the centre too.", "The shares of the highest filled and the lowest empty state are means over any states that are degenerate with them. Those within 0.3 eV can differ, since a flatter band nearby can outweigh that state.", "The d shell of Er is wide enough to take in part of the neighbours' states, so its weight in the filled states can be too high.", "The remaining notes are on the crystal's structure and ground state.", "A real form can lie above another if it is made at high pressure or temperature. DFT can also misrank two forms, as r²SCAN puts rutile above anatase, and hcp Co above bcc.", "Er is calculated as trivalent, with its 4f electrons held in the core, so their moment and levels are left out. Its PAW file is pslibrary's, regenerated with an added f projector that was set by agreement with VASP.", "The gap in r²SCAN is usually too narrow, but the 4f levels that are left out, above all Pr's and Tb's, can really lie inside a wide gap, and make the real one narrower still."], "caution": "Some of these results are doubtful; see the notes after them.", "structure": {"cell": {"a": 8.989, "b": 6.757, "c": 6.625, "beta": 105.17}, "sites": [["Er", "4e", 0.0292, 0.1242, 0.2318], ["Er", "4e", 0.371, 0.1389, 0.0495], ["Si", "4e", 0.2992, 0.5905, 0.0224], ["O", "4e", 0.1131, 0.1187, 0.9365], ["O", "4e", 0.114, 0.6371, 0.9894], ["O", "4e", 0.2905, 0.0704, 0.3314], ["O", "4e", 0.3734, 0.0536, 0.7189], ["O", "4e", 0.3953, 0.7124, 0.5151]], "relaxed_in": "r²SCAN", "starting_structure": "a measured one from the Crystallography Open Database"}, "values": {"filled_shells": {"Er 5d": {"electrons_per_atom": 1.2, "centre_eV": -2.72, "lower_mark_eV": -4.8, "upper_mark_eV": -1.0}, "Si 3p": {"electrons_per_atom": 0.9, "centre_eV": -3.95, "lower_mark_eV": -4.7, "upper_mark_eV": -1.9}, "O 2p": {"electrons_per_atom": 5.0, "centre_eV": -2.22, "lower_mark_eV": -4.7, "upper_mark_eV": -0.5}}, "shares_within_0.3_eV_of_the_valence_band_top_percent": {"O 2p": 95, "Er 5d": 2, "Si 3p": 1, "the rest": 2}, "shares_within_0.3_eV_of_the_conduction_band_bottom_percent": {"Er 5d": 47, "O 2p": 7, "Si 3p": 1, "the rest": 44}, "shares_of_the_highest_filled_state_percent": {"O 2p": 96, "Er 5d": 1, "the rest": 2}, "shares_of_the_lowest_empty_state_percent": {"Er 5d": 28, "O 2p": 4, "Si 3p": 1, "the rest": 67}}, "ground_state": {"method": "r²SCAN", "program": "our DFT code", "energy_above_hull_meV_per_atom": 14, "magnetic_order_without_4f_moments": "none"}, "notes_on_the_results": {"notes": ["The rest of the states lies in shells that aren't named, such as most elements' outer s, or in no orbital, as between the atoms. At the conduction-band bottom it is so large that the named shells are a poor description. Most metals' empty p shells aren't projected on, so their neighbours' counts and shares take in part of that weight.", "The remaining notes are on the crystal's structure and ground state.", "The crystal lies 14 meV per atom above another structure of this formula, one from the Materials Project in space group C2/c."]}, "run_times": {"this_property": ["Our DFT code, r²SCAN single point with density of states (32 atoms, 48 k-points, 504-point k-mesh for the density of states): 68 s on 16 vCPUs (AMD EPYC)."]}}